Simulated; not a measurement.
{"formula": "Sr2AuP", "space_group": "R3m", "property": "refractive index and optical absorption", "method": {"name": "r²SCAN+rVV10 by independent particles, moved to HSE06's gap, without excitons, local fields, phonons or spin–orbit coupling", "program": "dft", "known_error": "In our tests on 54 crystals with direct gaps over 1.2 eV, it missed the refractive index measured below the gap by 3% on average, while Abbe numbers were about a quarter too high, and absorption near the edge was often only half the measured."}, "notes": ["If p, d or f levels of Au form a band edge, spin–orbit coupling mixes them, which can brighten a weak or forbidden transition, though not one that parity forbids, and can shrink the spread between polarisations.", "Coordinates of k are in the reciprocal axes of the conventional cell."], "caution": "Some of these results are doubtful; see the notes after them.", "structure": {"cell": {"a": 4.412, "c": 22.196}, "sites": [["Sr", "3a", 0, 0, 0], ["Sr", "3a", 0, 0, 0.1923], ["Au", "3a", 0, 0, 0.4302], ["P", "3a", 0, 0, 0.5953]], "relaxed_in": "r²SCAN+rVV10", "starting_structure": "a calculated one from the Alexandria database"}, "values": {"refractive_index_at_long_wavelengths": 3.02, "electronic_permittivity": 9.1, "refractive_index_at_589_nm": 3.18, "refractive_index_at_589_nm_by_polarisation": {"across c": 2.95, "along c": 3.6}, "birefringence_at_long_wavelengths": 0.515, "birefringence_at_589_nm": 0.647, "abbe_number": null, "onset_of_direct_absorption_at_1_per_μm_eV": 1.0, "onset_above_band_gap_eV": 0.16, "onset_of_direct_absorption_at_10_per_μm_eV": 1.59, "direct_absorption_at_589_nm_per_μm": 14, "efficiency_of_an_ideal_solar_cell_0.5_μm_thick_by_direct_absorption_percent": 24.1}, "ground_state": {"method": "r²SCAN+rVV10", "program": "dft", "energy_above_hull_meV_per_atom": 128, "magnetic_order": "none"}, "notes_on_the_results": {"notes": ["Every transition is moved up by 0.35 eV, which makes the least direct gap 0.97 eV, as in HSE06. The band gap in HSE06 is 0.84 eV, and without phonons nothing is absorbed between the two.", "The transition across r²SCAN+rVV10's least direct gap, at the zone-boundary point k = (0, 0.5, 1), is weak: its Kane energy 2|p|²/m is 0.23 eV, as a mean over polarisations (0.35 across c and 0.00 along c). The first transition at that point whose mean Kane energy is 1 eV or more lies 2.07 eV higher.", "Some polarisation reaches 1 per μm at 0.98 eV, and at 1.16 eV all of them do, a spread of 0.18 eV. By axis, it is first reached at 0.98 eV across c and 1.16 eV along c.", "Up to 8 eV, the mean ε₂, smoothed by 0.1 eV, has 5 peaks, of which the lowest in energy and the most prominent are 5.5 at 1.7 eV, 12 at 2.9 eV, 11 at 3.9 eV and 5.8 at 7.4 eV.", "Light of 589 nm lies above the direct gap, so the index there is the real part of a complex one, which we haven't tested and which can change fast with the wavelength. The mean index rises by 0.7035 from 656 to 486 nm, for an Abbe number of 3.1, which doesn't count, since the crystal absorbs at or near those wavelengths.", "Sunlight (AM1.5G) offers 52.4 mA/cm² above the band gap of 0.84 eV, of which a film 500 nm thick on a mirror, with no reflection at its front, absorbs 47.3 by direct transitions. With only the radiative loss of a perfect absorber with that gap, a film's efficiency would be 24.1%.", "Spin–orbit coupling, which is left out, narrows the band gap by 0.06 eV, but hardly changes the least direct one.", "The onsets share the error of HSE06's gap. In our tests on 27 semiconductors to which it gave under 1 eV, HSE06 missed the measured gap by 0.2 eV on average.", "The remaining notes are on the crystal's structure and ground state.", "Another structure of this formula, one from Alexandria in space group P2_1/m, lies 91 meV per atom below the crystal.", "At its size, the gap in r²SCAN+rVV10 is typically 20 to 40% too narrow, by our tests, and can be under half the real one."]}, "run_times": {"this_property": ["HSE06 single point with band energies (4 atoms, 108 k-points, bands at 2 k-points): 17 s on 16 vCPUs (Intel Xeon).", "r²SCAN+rVV10 single point with independent-particle optics (4 atoms, 256 k-points, 55 bands, k·p interpolation between the k-points): 12 s on 4 vCPUs (AMD EPYC).", "r²SCAN+rVV10 single point with independent-particle optics (4 atoms, 256 k-points, 1 k-point for the optics, 18 empty bands): 8 s on 4 vCPUs (AMD EPYC).", "Together these used 5.9 vCPU-minutes."]}}